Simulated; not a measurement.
{"formula": "NbB2", "space_group": "P6/mmm", "property": "phonon-limited electrical resistivity", "method": {"name": "Harmonic phonons and their coupling to the electrons by linear response in r²SCAN, without spin–orbit coupling, and then the Boltzmann equation, whose result our own script scales to the converged plasma energy", "program": "dft", "known_error": "In our tests it gave 0.35 to 1.6 times the measured resistivities of 37 compounds, and typically 0.85 times."}, "notes": ["The mesh of phonons stands for a supercell 12 Å wide. The electrons' smearing of 0.4 eV, with which the phonons were calculated, can hide a weak charge-density wave.", "The resistivity that is given without an axis is the inverse of the conductivity's mean over directions, the mean free path is a mean too, and the plasma energy a root mean square.", "In our tests on 20 superconductors, λ in r²SCAN was typically 1.5 times the value inferred from experiment."], "caution": "Some of these results are doubtful; see the notes after them.", "structure": {"cell": {"a": 3.103, "c": 3.322}, "sites": [["Nb", "1a", 0, 0, 0], ["B", "2d", "1/3", "2/3", 0.5]], "relaxed_in": "r²SCAN", "starting_structure": "a calculated one from the Materials Project"}, "values": {"resistivity_300K_microohm_cm": 10, "resistivity_by_axis_300K_microohm_cm": {"a": 10, "c": 9.9}, "resistivity_rise_300K_percent_per_K": 0.44, "resistivity_77K_microohm_cm": 0.94, "resistivity_of_8nm_wire_along_best_of_three_axes_300K_microohm_cm": 17, "current_weighted_mean_free_path_300K_nm": 6.7, "drude_lifetime_300K_fs": 6.6, "electronic_thermal_conductivity_by_wiedemann_franz_300K_W_per_m_K": 74, "plasma_energy_eV": 8.7, "plasma_energy_by_axis_eV": {"a": 8.5, "c": 8.9}, "root_mean_square_fermi_speed_1e6_m_per_s": 0.89, "states_of_both_spins_at_fermi_level_per_eV_per_atom": 0.33, "electron_phonon_coupling_lambda": 0.81, "transport_electron_phonon_coupling": 0.79, "phonon_energy_below_which_half_of_the_transport_coupling_lies_meV": 25, "phonon_energy_below_which_half_of_the_resistivity_at_77K_lies_meV": 21}, "measured": ["The measured resistivity is 12 μΩ cm, at an unstated temperature, on a bulk sample (quoted by Magnuson et al., arXiv:2112.14099, 2021).", "A measured resistivity includes scattering by defects, and in a magnet by spins.", "Measured: electron–phonon coupling constant 0.36 (polycrystal, by McMillan's formula, McMillan formula from calorimetric Tc and Debye temperature).", "Measured: resistivity 12 μΩ cm (C32, hexagonal).", "Measured: resistivity 32 μΩ cm (300 K).", "Measured: resistivity 12 μΩ cm (298 K, probably sintered sample)."], "ground_state": {"method": "r²SCAN", "program": "dft", "energy_above_hull_meV_per_atom": 2, "magnetic_order": "none"}, "notes_on_the_results": {"notes": ["In μΩ cm, the resistivity is 1207 times the transport coupling, λ_tr, over the square of the plasma energy in eV, times 0.82 for how fully 300 K excites the phonons, and times 0.95 for the rest: the current favours the states that scatter least, and the bands change within kT of the Fermi level. The rise with temperature and the value at 77 K are by Ziman's formula, which at 77 K lay 10 to 80% above the full Boltzmann equation in our tests.", "The wire is a square one along c, the best of three directions at right angles, whose walls scatter every electron diffusely. Wires in other directions may differ: in our two tests on cubic metals, they gave up to 7% more in NiAl, and about twice as much in ReO₃.", "The mean free path isn't scaled to the converged plasma energy, and its convergence with the mesh for the Fermi surface wasn't checked. With an eighth of the points on the mesh for the Fermi surface, the resistivity comes out within 1%, and the wire's differs by 1%. The full mesh's density of states is within 3% of the converged one. The phonons' own mesh wasn't refined."]}, "run_times": {"this_property": ["r²SCAN single point (3 atoms, 448 k-points): 4 s on 4 vCPUs (AMD EPYC).", "r²SCAN relaxation, 2 runs (3 atoms): 7 s (1,584 k-points, 5 steps) and 12 s (8,820 k-points, 4 steps) on 4 vCPUs (AMD EPYC).", "r²SCAN DFPT electron–phonon coupling with its ground state, Boltzmann resistivity and Eliashberg equations (3 atoms, 12×12×12 k-mesh, 4×4×4 q-mesh, 32×32×32 fine k- and q-mesh): 14 min on 16 vCPUs (AMD EPYC).", "Together these used 3.8 vCPU-hours."]}}